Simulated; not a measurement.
{"material": "Pnma CoB(110) on P6₃/mmc Ti₃Al(0001)", "family": "joints between two conductors", "design": {"substrate": "Ti3Al", "film": "CoB", "fit": 1}, "method": "One abrupt interface between two stoichiometric slabs in vacuum, at 0 K, with the film strained to the substrate. Indices are on the axes of each space group's standard setting. Each crystal was relaxed beforehand in r²SCAN+rVV10 in VASP. The learned potential PET-MAD ranked its faces and endings, and with D3 chose the arrangement, and but for magnetic metals and some other magnets set the film's thinning and inner displacements and each slab's far face, which DFT holds as they are. r²SCAN+rVV10 in our DFT code (PAW, 480 eV, dipole correction) relaxed up to 6 Å on each side of the interface, and the same atoms of each slab alone, for up to three pairs of endings. The values are those of the pair with the highest work of separation less the cost of its two cuts, which is the potential's less what the bare slabs gain in DFT.", "check_against_measurements": {"summary": "The works were compared with published values for 30 pairs. The 6 pairs of solid elements, whose values rest on estimated surface energies, were 0.27 J/m² off (root mean square), but the 24 of a metal on a carbide, nitride or boride, mostly measured as liquid drops and then raised by 28% (the median by which the solid metals' calculated surface energies exceed their liquids' measured surface tensions), were 1.3 J/m² too high on average, and their differences hardly beat predicting none (1.15 against 1.26 J/m²). The work functions of 41 faces, nearly all of elements, were 0.31 eV off, and 0.11 eV too low on average. Works between other compounds, and the distance, are unchecked. About a fifth of the library was added after this comparison: most of its magnets, ordered alloys and semimetals, every crystal of over 24 atoms, and those with Pr, Nd or a noble gas.", "properties": {"work of separation": {"bar": "missed, with an error in a change of 1.18 J/m², against a bar of 0.45 and 1.44 for predicting no change", "least_change_taken_as_resolved": "1.45 J/m²"}, "contact potential": {"bar": "missed, with an error in a change of 0.41 eV, against a bar of 0.30 and 0.82 for predicting no change", "least_change_taken_as_resolved": "0.45 eV"}}}, "warnings": ["Nothing tests how far the two crystals would react in time, or whether this interface could be grown. Other faces, endings or oxygen contents can give very different values."], "caution": "Some of these results are doubtful; see the notes after them.", "substrate": {"formula": "Ti3Al", "space_group": "P6_3/mmc", "lattice_lengths_A": [5.74, 5.74, 4.624], "face": "(0001)", "cells_in_the_ending": 1, "outer_planes_before_relaxing": "Ti₃Al, Ti₃Al at 2.3 Å", "on_the_relaxed_bare_face": "each element's outermost atom lies at a depth of 0.0 Å for Al and 0.1 Å for Ti", "bare_work_function_eV": 4.36}, "film": {"formula": "CoB", "space_group": "Pnma", "lattice_lengths_A": [5.106, 3.041, 3.88], "face": "(110)", "cells_in_the_ending": 1, "outer_planes_before_relaxing": "B, Co at 0.4 Å, Co at 0.8 Å, B₂ at 1.2 Å (the cut goes through a plane of B₂, and leaves it partly filled, with B)", "on_the_relaxed_bare_face": "each element's outermost atom lies at a depth of 0.0 Å for B and 0.3 Å for Co", "note": "The lattice lengths are the unstrained crystal's, and the bare levels the strained film's.", "bare_work_function_eV": 5.3}, "fit": "5 cells of CoB(110) on 4 of Ti₃Al(0001), with [1-10] along [11-20], in 114.2 Å² and 240 atoms; the film is strained by +2.5% and −3.4% in the plane and +0.2% along its normal", "values": {"work_of_separation_J_per_m2": 5.16, "shortest_distance_across_A": 2.16, "contact_potential_eV": 0.95}, "standard_errors": {"work_of_separation_J_per_m2": 0.08, "contact_potential_eV": 0.06}, "definitions": {"work_of_separation_J_per_m2": "The energy to part the interface into two relaxed slabs, with the film still strained.", "shortest_distance_across_A": "The shortest distance between an atom of the substrate and one of the film.", "contact_potential_eV": "The film's work function less the substrate's, on the bare faces that join.", "standard_errors": "Rough allowances for tied endings, a field in a slab, charge in r²SCAN's bands or a semimetal's gap on the k-mesh. They aren't statistical, and leave out the method's own error."}, "search": ["the learned potential PET-MAD, with D3's dispersion, relaxed 32 placings of 2 pairs of endings, and has a work of separation of 5.17 J/m² for this one", "Ti₃Al ends, before relaxing and in one cell of its face, in Ti₃Al, Ti₃Al at 2.3 Å", "CoB ends, before relaxing and in one cell of its face, in B, Co at 0.4 Å, Co at 0.8 Å, B₂ at 1.2 Å (the cut goes through a plane of B₂, and leaves it partly filled, with B)"], "other_endings": ["in the same DFT with CoB ending in Co, B₂ at 0.5 Å, Co at 0.9 Å, Co at 1.3 Å, which ranks 0.08 J/m² behind: contact potential +0.83 eV and work of separation 4.99 J/m², with a bare work function of 5.18 eV for CoB and B–Al nearest across (its joined cell's furthest atom, of Ti, moved 0.49 Å)", "another pair of endings ties with the first, in this ranking or in the potential's alone, so its values could have come first"], "bonding": "shortest distance across 2.16 Å (B–Ti, the film's atom first); contacts within 1.17 times their covalent radii and 0.7 Å of both atoms' shortest: B–Ti 19.3 per nm² at 2.16–2.81 Å, B–Al 2.6 per nm² at 2.21–2.26 Å, Co–Ti 19.3 per nm² at 2.23–2.87 Å, Co–Al 4.4 per nm² at 2.34–2.62 Å", "structure": {"cell_A": [[5.74, 0.0, 0.0], [0.0, 19.886, 0.0], [0.0, 0.0, 34.56]], "symbols": "Ti Ti Ti Al Ti Ti Ti Al Ti Ti Ti Al Ti Ti Ti Al Ti Ti Ti Al Ti Ti Ti Al Ti Ti Ti Al Ti Ti Ti Al Ti Ti Ti Al Ti Ti Ti Al Ti Ti Ti Al Ti Ti Ti Al Ti Ti Ti Al Ti Ti Ti Al Ti Ti Ti Al Ti Ti Ti Al Ti Ti Ti Al Ti Ti Ti Al Ti Ti Ti Al Ti Ti Ti Al B Co Co B B Co Co B B Co Co B B Co Co B B Co Co B B Co Co B B Co Co B B Co Co B B Co Co B B Co Co B B Co Co B B Co Co B B Co Co B B Co Co B B Co Co B B Co Co B B Co Co B B Co Co B B Co Co B B Co Co B B Co Co B B Co Co B B Co Co B B Co Co B B Co Co B B Co Co B B Co Co B B Co Co B B Co Co B B Co Co B B Co Co B B Co Co B B Co Co B B Co Co B B Co Co B B Co Co B B Co Co B B Co Co B B Co Co B B Co Co B", "substrate_atoms": 80, "positions_from_the_learned_potential_A": [[1.52, 0.87, 7.06], [2.87, 3.21, 7.05], [4.21, 0.88, 7.05], [5.74, 3.31, 6.95], [1.42, 4.13, 9.28], [0.0, 1.68, 9.28], [4.33, 4.13, 9.28], [2.87, 1.66, 9.33], [1.46, 0.85, 11.62], [2.87, 3.28, 11.62], [4.28, 0.85, 11.62], [5.74, 3.31, 11.62], [1.41, 4.17, 13.95], [0.02, 1.67, 13.92], [4.34, 4.08, 13.79], [2.87, 1.64, 13.93], [1.52, 1.04, 16.52], [3.05, 3.33, 16.11], [4.28, 0.73, 16.16], [0.04, 3.34, 16.08], [4.39, 5.85, 7.06], [5.74, 8.18, 7.05], [1.34, 5.85, 7.05], [2.87, 8.28, 6.95], [4.29, 9.1, 9.28], [2.87, 6.66, 9.28], [1.46, 9.1, 9.28], [0.0, 6.63, 9.33], [4.34, 5.82, 11.62], [5.74, 8.25, 11.62], [1.41, 5.82, 11.62], [2.87, 8.29, 11.62], [4.33, 8.99, 13.86], [2.79, 6.64, 13.87], [1.5, 9.18, 13.96], [0.02, 6.63, 13.94], [4.19, 5.81, 16.02], [0.21, 8.19, 16.31], [1.37, 5.68, 16.8], [2.88, 8.27, 16.06], [1.52, 10.82, 7.06], [2.87, 13.15, 7.05], [4.21, 10.82, 7.05], [5.74, 13.25, 6.95], [1.42, 14.07, 9.28], [0.0, 11.63, 9.28], [4.33, 14.08, 9.28], [2.87, 11.6, 9.33], [1.46, 10.79, 11.62], [2.87, 13.22, 11.62], [4.28, 10.79, 11.62], [5.74, 13.26, 11.62], [1.4, 14.12, 13.94], [0.03, 11.65, 13.87], [4.3, 14.06, 13.88], [2.83, 11.64, 13.9], [1.3, 10.78, 16.49], [2.88, 13.22, 16.34], [4.21, 10.74, 15.96], [5.69, 13.24, 16.05], [4.39, 15.79, 7.06], [5.74, 18.12, 7.05], [1.34, 15.79, 7.05], [2.87, 18.23, 6.95], [4.29, 19.05, 9.28], [2.87, 16.6, 9.28], [1.46, 19.05, 9.28], [0.0, 16.57, 9.33], [4.34, 15.76, 11.62], [-0.0, 18.19, 11.62], [1.41, 15.76, 11.62], [2.87, 18.23, 11.62], [4.32, 18.97, 13.89], [2.81, 16.63, 13.95], [1.51, 19.1, 13.96], [0.01, 16.57, 13.98], [4.22, 15.8, 16.23], [0.27, 18.32, 16.35], [1.38, 15.7, 16.43], [3.0, 18.22, 16.19], [0.97, 2.23, 27.61], [0.46, 4.28, 27.28], [2.62, 1.35, 26.85], [2.11, 3.31, 26.8], [4.57, 1.33, 26.56], [3.97, 3.32, 26.1], [0.46, 2.28, 25.69], [5.6, 4.28, 25.39], [2.45, 2.33, 25.17], [1.82, 4.26, 24.77], [4.1, 1.32, 24.44], [3.5, 3.29, 24.08], [0.31, 1.29, 23.87], [5.44, 3.3, 23.48], [1.97, 2.29, 23.14], [1.35, 4.29, 22.75], [3.93, 2.3, 22.58], [3.32, 4.28, 22.19], [5.58, 1.31, 21.82], [4.95, 3.27, 21.47], [1.78, 1.3, 21.26], [1.18, 3.32, 20.9], [3.4, 2.3, 20.51], [2.81, 4.32, 20.14], [5.38, 2.34, 20.0], [4.77, 4.31, 19.69], [1.2, 1.32, 19.22], [0.6, 3.39, 18.76], [3.1, 1.33, 18.45], [2.48, 3.31, 18.36], [4.86, 2.26, 18.06], [4.56, 4.27, 17.69], [0.97, 6.21, 27.61], [0.46, 8.25, 27.28], [2.62, 5.33, 26.85], [2.11, 7.29, 26.8], [4.57, 5.3, 26.56], [3.97, 7.3, 26.1], [0.46, 6.26, 25.69], [5.6, 8.26, 25.39], [2.45, 6.3, 25.17], [1.82, 8.23, 24.77], [4.1, 5.29, 24.44], [3.5, 7.27, 24.08], [0.31, 5.26, 23.87], [5.44, 7.28, 23.48], [1.97, 6.26, 23.14], [1.35, 8.27, 22.75], [3.93, 6.28, 22.58], [3.32, 8.26, 22.2], [5.59, 5.3, 21.85], [4.97, 7.27, 21.48], [1.81, 5.29, 21.29], [1.2, 7.31, 20.93], [3.45, 6.28, 20.52], [2.83, 8.26, 20.14], [5.45, 6.31, 20.06], [4.83, 8.27, 19.69], [1.3, 5.33, 19.28], [0.75, 7.31, 18.78], [3.21, 5.23, 18.47], [2.66, 7.24, 18.24], [4.96, 6.29, 18.15], [4.32, 8.21, 17.7], [0.97, 10.19, 27.61], [0.46, 12.23, 27.28], [2.62, 9.31, 26.85], [2.11, 11.27, 26.8], [4.57, 9.28, 26.56], [3.97, 11.27, 26.1], [0.46, 10.23, 25.69], [5.6, 12.24, 25.39], [2.45, 10.28, 25.17], [1.82, 12.21, 24.77], [4.1, 9.27, 24.44], [3.5, 11.25, 24.08], [0.31, 9.24, 23.87], [5.44, 11.26, 23.48], [1.97, 10.24, 23.14], [1.35, 12.24, 22.75], [3.93, 10.26, 22.58], [3.32, 12.23, 22.2], [5.59, 9.27, 21.86], [4.99, 11.22, 21.47], [1.8, 9.26, 21.26], [1.22, 11.25, 20.91], [3.47, 10.24, 20.53], [2.87, 12.22, 20.15], [5.49, 10.23, 20.02], [4.87, 12.21, 19.68], [1.36, 9.26, 19.15], [0.78, 11.23, 18.84], [3.27, 9.25, 18.63], [2.77, 11.24, 18.27], [5.0, 10.16, 18.07], [4.54, 12.2, 17.68], [0.97, 14.16, 27.61], [0.46, 16.21, 27.28], [2.62, 13.29, 26.85], [2.11, 15.25, 26.8], [4.57, 13.26, 26.56], [3.97, 15.25, 26.1], [0.46, 14.21, 25.69], [5.6, 16.22, 25.39], [2.45, 14.26, 25.17], [1.82, 16.19, 24.77], [4.1, 13.25, 24.44], [3.5, 15.23, 24.08], [0.31, 13.22, 23.87], [5.44, 15.23, 23.48], [1.97, 14.22, 23.14], [1.35, 16.22, 22.75], [3.93, 14.24, 22.58], [3.31, 16.21, 22.17], [5.59, 13.24, 21.85], [4.99, 15.19, 21.46], [1.81, 13.22, 21.25], [1.21, 15.22, 20.89], [3.47, 14.19, 20.54], [2.8, 16.23, 20.1], [5.47, 14.2, 19.99], [4.73, 16.19, 19.67], [1.37, 13.19, 19.16], [0.78, 15.16, 18.81], [3.35, 13.19, 18.66], [2.73, 15.14, 18.36], [4.97, 14.23, 18.03], [5.59, 16.38, 17.88], [0.97, 18.14, 27.61], [0.46, 0.3, 27.28], [2.62, 17.26, 26.85], [2.11, 19.22, 26.8], [4.57, 17.23, 26.56], [3.97, 19.23, 26.1], [0.46, 18.19, 25.69], [5.6, 0.31, 25.39], [2.45, 18.24, 25.17], [1.82, 0.28, 24.77], [4.1, 17.22, 24.44], [3.5, 19.2, 24.08], [0.31, 17.19, 23.87], [5.44, 19.21, 23.48], [1.97, 18.2, 23.14], [1.35, 0.31, 22.75], [3.93, 18.21, 22.58], [3.31, 0.3, 22.17], [5.57, 17.21, 21.84], [4.95, 19.18, 21.46], [1.78, 17.2, 21.24], [1.17, 19.18, 20.9], [3.4, 18.18, 20.49], [2.76, 0.33, 20.1], [5.38, 18.18, 20.03], [4.68, 0.31, 19.65], [1.27, 17.19, 19.09], [0.68, 19.13, 18.9], [3.13, 17.09, 18.38], [2.53, 19.3, 18.27], [4.69, 18.2, 18.15], [5.61, 0.33, 17.89]], "relaxed_positions_A": [[1.52, 0.87, 7.06], [2.87, 3.21, 7.05], [4.21, 0.88, 7.05], [5.74, 3.31, 6.95], [1.42, 4.13, 9.28], [0.0, 1.68, 9.28], [4.33, 4.13, 9.28], [2.87, 1.66, 9.33], [1.46, 0.85, 11.62], [2.87, 3.28, 11.62], [4.28, 0.85, 11.62], [5.74, 3.31, 11.62], [1.39, 4.19, 13.97], [0.04, 1.67, 13.92], [4.31, 4.08, 13.79], [2.87, 1.63, 13.92], [1.53, 0.98, 16.49], [3.02, 3.29, 16.12], [4.27, 0.72, 16.18], [0.02, 3.34, 16.09], [4.39, 5.85, 7.06], [5.74, 8.18, 7.05], [1.34, 5.85, 7.05], [2.87, 8.28, 6.95], [4.29, 9.1, 9.28], [2.87, 6.66, 9.28], [1.46, 9.1, 9.28], [0.0, 6.63, 9.33], [4.34, 5.82, 11.62], [5.74, 8.25, 11.62], [1.41, 5.82, 11.62], [2.87, 8.29, 11.62], [4.35, 8.99, 13.87], [2.8, 6.63, 13.89], [1.5, 9.18, 13.96], [0.04, 6.63, 13.91], [4.27, 5.81, 16.01], [0.18, 8.21, 16.26], [1.4, 5.73, 16.8], [2.89, 8.27, 16.07], [1.52, 10.82, 7.06], [2.87, 13.15, 7.05], [4.21, 10.82, 7.05], [5.74, 13.25, 6.95], [1.42, 14.07, 9.28], [0.0, 11.63, 9.28], [4.33, 14.08, 9.28], [2.87, 11.6, 9.33], [1.46, 10.79, 11.62], [2.87, 13.22, 11.62], [4.28, 10.79, 11.62], [5.74, 13.26, 11.62], [1.41, 14.12, 13.95], [0.05, 11.64, 13.89], [4.28, 14.04, 13.9], [2.84, 11.63, 13.9], [1.34, 10.76, 16.51], [2.89, 13.21, 16.36], [4.27, 10.77, 15.97], [5.71, 13.23, 16.08], [4.39, 15.79, 7.06], [5.74, 18.12, 7.05], [1.34, 15.79, 7.05], [2.87, 18.23, 6.95], [4.29, 19.05, 9.28], [2.87, 16.6, 9.28], [1.46, 19.05, 9.28], [0.0, 16.57, 9.33], [4.34, 15.76, 11.62], [0.0, 18.19, 11.62], [1.41, 15.76, 11.62], [2.87, 18.23, 11.62], [4.32, 18.99, 13.9], [2.8, 16.61, 13.96], [1.49, 19.09, 13.96], [-0.0, 16.57, 13.97], [4.22, 15.79, 16.21], [0.19, 18.29, 16.33], [1.38, 15.68, 16.43], [2.97, 18.22, 16.17], [0.92, 2.24, 27.66], [0.41, 4.28, 27.33], [2.57, 1.36, 26.9], [2.06, 3.32, 26.85], [4.52, 1.33, 26.61], [3.92, 3.32, 26.15], [0.41, 2.28, 25.74], [5.55, 4.29, 25.44], [2.4, 2.33, 25.22], [1.77, 4.26, 24.82], [4.05, 1.32, 24.49], [3.45, 3.3, 24.13], [0.25, 1.29, 23.92], [5.39, 3.31, 23.53], [1.92, 2.29, 23.19], [1.3, 4.29, 22.8], [3.88, 2.31, 22.63], [3.29, 4.27, 22.26], [5.53, 1.32, 21.85], [4.93, 3.29, 21.51], [1.77, 1.32, 21.3], [1.19, 3.33, 20.94], [3.4, 2.29, 20.53], [2.8, 4.32, 20.19], [5.39, 2.34, 20.05], [4.78, 4.3, 19.68], [1.2, 1.34, 19.17], [0.63, 3.38, 18.8], [3.12, 1.3, 18.46], [2.53, 3.31, 18.36], [4.86, 2.27, 18.07], [4.47, 4.24, 17.7], [0.92, 6.21, 27.66], [0.41, 8.26, 27.33], [2.57, 5.33, 26.9], [2.06, 7.29, 26.85], [4.52, 5.31, 26.61], [3.92, 7.3, 26.15], [0.41, 6.26, 25.74], [5.55, 8.26, 25.44], [2.4, 6.31, 25.22], [1.77, 8.24, 24.82], [4.05, 5.3, 24.49], [3.45, 7.28, 24.13], [0.25, 5.27, 23.92], [5.39, 7.28, 23.53], [1.92, 6.27, 23.19], [1.3, 8.27, 22.8], [3.88, 6.28, 22.63], [3.29, 8.25, 22.25], [5.54, 5.3, 21.87], [4.94, 7.27, 21.52], [1.79, 5.3, 21.34], [1.21, 7.32, 20.96], [3.43, 6.27, 20.55], [2.82, 8.27, 20.18], [5.45, 6.3, 20.08], [4.82, 8.25, 19.71], [1.3, 5.33, 19.26], [0.73, 7.3, 18.81], [3.22, 5.24, 18.56], [2.66, 7.24, 18.25], [4.94, 6.3, 18.12], [4.34, 8.21, 17.74], [0.92, 10.19, 27.66], [0.41, 12.23, 27.33], [2.57, 9.31, 26.9], [2.06, 11.27, 26.85], [4.52, 9.28, 26.61], [3.92, 11.28, 26.15], [0.41, 10.24, 25.74], [5.55, 12.24, 25.44], [2.4, 10.29, 25.22], [1.77, 12.22, 24.82], [4.05, 9.27, 24.49], [3.45, 11.25, 24.13], [0.25, 9.24, 23.92], [5.39, 11.26, 23.53], [1.92, 10.24, 23.19], [1.3, 12.25, 22.8], [3.88, 10.26, 22.63], [3.29, 12.22, 22.26], [5.54, 9.28, 21.88], [4.95, 11.24, 21.51], [1.79, 9.27, 21.3], [1.23, 11.27, 20.95], [3.44, 10.23, 20.54], [2.85, 12.25, 20.19], [5.49, 10.23, 20.06], [4.87, 12.21, 19.69], [1.35, 9.27, 19.15], [0.77, 11.24, 18.85], [3.26, 9.25, 18.64], [2.77, 11.25, 18.29], [4.98, 10.19, 18.07], [4.51, 12.22, 17.7], [0.92, 14.17, 27.66], [0.41, 16.21, 27.33], [2.57, 13.29, 26.9], [2.06, 15.25, 26.85], [4.52, 13.26, 26.61], [3.92, 15.25, 26.15], [0.41, 14.21, 25.74], [5.55, 16.22, 25.44], [2.4, 14.26, 25.22], [1.77, 16.19, 24.82], [4.05, 13.25, 24.49], [3.45, 15.23, 24.13], [0.25, 13.22, 23.92], [5.39, 15.24, 23.53], [1.92, 14.22, 23.19], [1.3, 16.22, 22.8], [3.88, 14.24, 22.63], [3.29, 16.2, 22.24], [5.55, 13.26, 21.86], [4.95, 15.21, 21.49], [1.79, 13.24, 21.29], [1.21, 15.25, 20.92], [3.44, 14.2, 20.56], [2.79, 16.24, 20.14], [5.46, 14.21, 20.02], [4.74, 16.2, 19.68], [1.36, 13.21, 19.16], [0.76, 15.15, 18.83], [3.34, 13.2, 18.69], [2.72, 15.19, 18.36], [4.93, 14.28, 18.03], [5.57, 16.38, 17.87], [0.92, 18.14, 27.66], [0.41, 0.3, 27.33], [2.57, 17.27, 26.9], [2.06, 19.23, 26.85], [4.52, 17.24, 26.61], [3.92, 19.23, 26.15], [0.41, 18.19, 25.74], [5.55, 0.31, 25.44], [2.4, 18.24, 25.22], [1.77, 0.28, 24.82], [4.05, 17.23, 24.49], [3.45, 19.21, 24.13], [0.25, 17.2, 23.92], [5.39, 19.21, 23.53], [1.92, 18.2, 23.19], [1.3, 0.32, 22.8], [3.88, 18.22, 22.63], [3.28, 0.29, 22.23], [5.53, 17.22, 21.87], [4.92, 19.2, 21.49], [1.77, 17.22, 21.3], [1.18, 19.21, 20.94], [3.38, 18.19, 20.49], [2.75, 0.35, 20.11], [5.38, 18.19, 20.07], [4.7, 0.32, 19.65], [1.23, 17.18, 19.07], [0.67, 19.14, 18.93], [3.12, 17.11, 18.42], [2.51, 19.27, 18.27], [4.67, 18.23, 18.16], [5.62, 0.37, 17.89]], "largest_force_eV_per_A": 0.04}, "notes_on_the_results": {"warnings": ["The joined cell has rearranged, moving an atom of B in CoB by 1.4 Å, and another search could end elsewhere."]}, "run_times": ["structure search with the learned potential PET-MAD and D3 (240 atoms): 573 s on 16 vCPUs (Intel Xeon).", "r²SCAN+rVV10 relaxation of a slab in our DFT code, 5 runs (80 to 240 atoms): 350 to 2,603 s each on 16 vCPUs (Intel Xeon).", "r²SCAN+rVV10 single point of a slab in our DFT code, 5 runs (80 to 240 atoms): 151 to 993 s each on 16 vCPUs (Intel Xeon)."]}